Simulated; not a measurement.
{"formula": "AcFeN2", "space_group": "P3_121", "property": "band gap", "method": {"name": "HSE06, without phonons or spin–orbit coupling, but for the values that name the coupling", "program": "dft", "known_error": "In our tests on 44 magnetic insulators of 3d metals, HSE06 missed the measured gap, mostly an edge of absorption, by 0.7 eV on average, and was usually too wide."}, "notes": ["Whether the gap is direct is judged in the zone of the magnetic cell, which is twice as large as the crystal's primitive cell and folds its bands.", "HSE06 can open a false gap in a magnetic chalcogenide, pnictide or intermetallic compound of V, Cr, Fe, Co or Ni that is really a metal, or make a real gap far too wide: in one of our tests three times the measured one.", "That is with the moments along c, and is only an estimate, since a magnet's band edges may be other states in the two methods.", "The remaining notes are on the crystal's structure and ground state.", "r²SCAN can choose the wrong magnetic order, or give one to a crystal that really has none."], "values": {"band_gap_eV": 2.36, "gap_type": "indirect", "least_direct_gap_eV": 2.58, "band_gap_with_spin_orbit_eV": 2.34}, "structure": {"cell": {"a": 5.764, "c": 6.602}, "sites": [["Fe", "3a", 0.4225, 0, "1/3"], ["Ac", "3b", 0.3477, 0, "5/6"], ["N", "6c", 0.1332, 0.699, 0.4602]], "relaxed_in": "r²SCAN", "starting_structure": "a calculated one from the Alexandria database"}, "ground_state": {"method": "r²SCAN", "program": "dft", "energy_above_hull_meV_per_atom": 0, "band_gap_eV": 1.39, "band_gap_with_spin_orbit_eV": 1.37, "magnetic_order": "antiferromagnetic"}, "notes_on_the_results": {"notes": ["The gap with spin–orbit coupling is HSE06's, less the 0.02 eV that the coupling takes from the gap in r²SCAN on this structure."]}, "run_times": {"this_property": ["HSE06 single point with band energies (24 atoms, 9 k-points, bands at 4 k-points, spin-polarised): 81 s on 32 vCPUs (Intel Xeon)."]}}